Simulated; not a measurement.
{"formula": "LiCaCoF6", "space_group": "C2/c", "property": "relaxed structure and formation energy", "method": {"name": "r²SCAN+U (U = 2.3 eV on Co)", "program": "dft", "known_error": "On oxides and halides with a U in our tests, it missed measured formation enthalpies by 0.03 eV per atom and volumes by 1% on average. Its competing phases and elements may have used any of our builds. Put on one zero, their energies agreed within 0.13 meV per atom in nine of ten, but about one magnetic run in fifty ended in another state."}, "notes": ["A learned potential took the relaxation's first steps, and DFT finished it. No distortion of lower symmetry was looked for, except any that an order of spins or orbitals brings, so the crystal may be unstable against one.", "The hull is built from a list of measured and predicted phases of these elements, in the same method. Most of those were relaxed by a learned potential and then loosely by DFT, which in a few left the potential's cell as it was.", "The energies of the metals with a U, and of O₂, F₂ and Cl₂, each have a shift that is fitted to measured formation enthalpies.", "In our tests on fluorides of Cr and Co, the method favoured the metal's higher valence by about 0.2 eV per metal atom, which bears on the energy above the hull.", "A label such as F1 counts that element's sites, in the structure's order.", "The formation energy is relative to bcc Li, fcc Ca, Co's fitted energy and F₂'s fitted energy.", "In our tests on five chlorides and bromides, the gap in r²SCAN with a U was up to 1.5 eV too narrow. We have tested no fluoride, whose gap may be several eV too narrow.", "r²SCAN+U can choose the wrong magnetic order, or give one to a crystal that really has none.", "With a U, an order of the d orbitals can distort a crystal far more than it really does."], "caution": "Some of these results are doubtful; see the notes after them.", "values": {"formation_energy_eV_per_atom": -3.091, "energy_above_hull_meV_per_atom": 7, "band_gap_eV": 2.49, "gap_is_direct": true, "least_direct_gap_eV": 2.49, "density_g_per_cm3": 3.33, "volume_Å3_per_atom": 12.17, "magnetic_order": "antiferromagnetic", "kind_of_order_is_decided_in_this_method": false, "net_moment_μB_per_formula_unit": 0.0, "dimensions_of_bonding": 3, "is_polar": false, "nearest_neighbours_Å": {"Co–F": 1.9, "Li–F": 1.98, "Ca–F": 2.26}, "neighbours": {"Li": "6 F (2 at 1.98 and 4 at 2.02 Å) [LiF₆ octahedron, angles 81 to 94°]", "Ca": "6 F (2 at 2.26, 2 at 2.28 and 2 at 2.29 Å) [CaF₆ octahedron, angles 87 to 93°]", "Co": "6 F (2 at 1.90, 2 at 1.91 and 2 at 1.94 Å) [CoF₆ octahedron, angles 86 to 94°]", "F1": "1 Co at 1.91 Å, 1 Li at 2.02 Å and 1 Ca at 2.28 Å", "F2": "1 Co at 1.90 Å, 1 Li at 2.02 Å and 1 Ca at 2.29 Å", "F3": "1 Co at 1.94 Å, 1 Li at 1.98 Å and 1 Ca at 2.26 Å"}, "shortest_distances_of_other_pairs_Å": {"Li–Co": 2.93, "Li–Ca": 3.79, "Ca–Co": 3.8}, "lowest_mixture_of_other_formulas": [{"formula": "LiCoF4", "space_group": "P2_1/c", "share_of_atoms": 0.667, "formation_energy_eV_per_atom": -2.517, "structure_is_from": "OQMD"}, {"formula": "CaF2", "space_group": "Fm-3m", "share_of_atoms": 0.333, "formation_energy_eV_per_atom": -4.259, "structure_is_from": "the Materials Project"}], "energy_above_that_mixture_meV_per_atom": 7}, "structure": {"cell": {"a": 5.115, "b": 8.706, "c": 9.84, "beta": 90.2}, "sites": [["Li", "4e", 0, 0.3306, 0.25], ["Ca", "4a", 0, 0, 0], ["Co", "4e", 0, 0.6668, 0.25], ["F", "8f", 0.1446, 0.493, 0.8599], ["F", "8f", 0.1697, 0.1849, 0.8611], ["F", "8f", 0.1872, 0.1744, 0.3602]], "relaxed_in": "r²SCAN+U (U = 2.3 eV on Co)", "before_relaxation": {"source": "a calculated one from the Materials Project", "space_group": "P-31c", "cell": {"a": 5.101, "c": 9.815}, "sites": [["Li", "2c", "1/3", "2/3", 0.25], ["Ca", "2b", 0, 0, 0], ["Co", "2d", "2/3", "1/3", 0.25], ["F", "12i", 0.0257, 0.3715, 0.6418]]}}, "notes_on_the_results": {"notes": ["The lowest orders that were compared lie within 1 meV per magnetic atom of each other, so in this method the crystal would order only below about 10 K, if at all, unless other pairs of spins couple more strongly.", "In a separate calculation of its elastic constants at 0 K, a strain lowered the structure's energy, so it came out mechanically unstable. These values are for it undistorted.", "The crystal's relaxation began in space group P-31c with 18 atoms in the primitive cell, and didn't keep that symmetry.", "Through its 6 F, Li shares edges with 3 Co, and corners with 6 Ca. Through its 6 F, Ca shares corners with 6 Li and 6 Co. Through its 6 F, Co shares edges with 3 Li, and corners with 6 Ca.", "Another structure of this formula, one from the Materials Project in space group P-31c, is level with the crystal, and has nearly the same volume.", "The magnetic order is undecided, since the lowest states are too close to rank with confidence.", "The gap depends on the order: in r²SCAN+U and on the same k-points, another state, with a net moment of 4.0 μB per formula unit, has a gap that is 0.06 eV narrower.", "Occupations of the d shells' natural orbitals, out of 1 for each spin, with U = 2.3 eV on Co: Co, majority 1.00 × 3, 0.99 × 2 and minority 1.00, 0.28, 0.24, 0.10 × 2.", "The electrons with a U may settle in several states, and this is the lowest that a search found in this cell. The orbitals with a U have less symmetry than the starting structure, and the atoms were free to follow.", "The band gap is direct, at the zone-boundary point k = (0, 1, 0.5). The conduction bands are as low at the zone-boundary point k = (0, 1, 0), to within 0.01 eV. Here k is in the reciprocal axes of the conventional cell."]}, "run_times": {"relaxation_and_ground_state": ["r²SCAN+U single point, 2 runs (18 atoms, 48 k-points, spin-polarised): 15 to 25 s each on 4 vCPUs (AMD EPYC).", "r²SCAN+U search for the lowest filling of the orbitals, 3 runs (18 atoms, 12 k-points, spin-polarised, light settings): 15 s to 5.3 min each on 4 vCPUs (AMD EPYC), summing to 9.3 min.", "r²SCAN+U single point, 19 runs (18 atoms): from 7 s (32 k-points, light settings) to 39 s (48 k-points, spin-polarised) on 4 vCPUs (AMD EPYC), summing to 7.2 min.", "r²SCAN+U single point, 3 runs (36 atoms, spin-polarised, light settings): from 14 s (54 k-points) to 23 s (48 k-points) on 16 vCPUs (AMD EPYC), summing to 58 s.", "r²SCAN+U relaxation (18 atoms, 48 k-points, 6 steps): 13 s on 4 vCPUs (AMD EPYC).", "r²SCAN+U relaxation, 6 runs (18 atoms, spin-polarised): from 16 s (42 k-points, 6 steps) to 28 s (180 k-points, 2 steps) on 16 vCPUs (AMD EPYC), summing to 2.1 min.", "r²SCAN+U single point with band energies, 2 runs (18 atoms, 180 k-points, spin-polarised): 25 s (bands at 15 k-points) and 41 s (bands at 79 k-points) on 16 vCPUs (AMD EPYC).", "Together these used 2.3 vCPU-hours."]}}